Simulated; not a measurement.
{"formula": "Sr2MgZn3Ga4", "space_group": "P-4m2", "property": "relaxed structure and formation energy", "method": {"name": "r²SCAN", "program": "dft", "known_error": "On alloys and other crystals with few anions or none in our tests, it missed measured formation enthalpies by 0.05 eV per atom and volumes by 1.5% on average. Its competing phases and elements may have used any of our builds. Put on one zero, their energies agreed within 0.13 meV per atom in nine of ten, but about one magnetic run in fifty ended in another state."}, "notes": ["A learned potential took the relaxation's first steps, and DFT finished it. No distortion of lower symmetry was looked for, except any that an order of spins or orbitals brings, so the crystal may be unstable against one.", "The hull is built from a list of measured and predicted phases of these elements, in the same method. Most of those were relaxed by a learned potential and then loosely by DFT, which in a few left the potential's cell as it was.", "The states at the Fermi level are averaged over about 0.1 eV.", "A label such as Zn1 counts that element's sites, in the structure's order.", "Our list of phases has no other structure of this formula, so none was compared."], "structure": {"cell": {"a": 4.36, "c": 11.053}, "sites": [["Sr", "2g", 0, 0.5, 0.2571], ["Mg", "1a", 0, 0, 0], ["Zn", "1b", 0.5, 0.5, 0], ["Zn", "2g", 0, 0.5, 0.6306], ["Ga", "1c", 0.5, 0.5, 0.5], ["Ga", "1d", 0, 0, 0.5], ["Ga", "2g", 0, 0.5, 0.859]], "relaxed_in": "r²SCAN", "before_relaxation": {"source": "a calculated one from the Alexandria database", "space_group": "P-4m2", "cell": {"a": 4.429, "c": 11.106}, "sites": [["Sr", "2g", 0, 0.5, 0.2578], ["Mg", "1a", 0, 0, 0], ["Zn", "1b", 0.5, 0.5, 0], ["Zn", "2g", 0, 0.5, 0.6295], ["Ga", "1c", 0.5, 0.5, 0.5], ["Ga", "1d", 0, 0, 0.5], ["Ga", "2g", 0, 0.5, 0.8588]]}}, "values": {"formation_energy_eV_per_atom": -0.386, "energy_above_hull_meV_per_atom": 39, "cohesive_energy_eV_per_atom": 2.49, "band_gap_eV": 0.0, "states_at_fermi_level_per_eV_per_atom": 0.4, "unenhanced_sommerfeld_coefficient_mJ_per_K2_per_mol_of_atoms": 0.95, "density_g_per_cm3": 5.33, "volume_Å3_per_atom": 21.01, "magnetic_order": "none", "dimensions_of_bonding": 3, "is_polar": false, "nearest_neighbours_Å": {"Zn–Ga": 2.52, "Mg–Ga": 2.68, "Sr–Zn": 3.32}, "neighbours": {"Sr": "6 Zn (4 at 3.32 and 2 at 3.58 Å), 8 Ga (4 at 3.34 and 4 at 3.46 Å) and 2 Mg at 3.58 Å", "Mg": "4 Ga at 2.68 Å, 4 Zn at 3.08 Å and 4 Sr at 3.58 Å [distorted cuboctahedron]", "Zn1": "4 Ga at 2.68 Å, 4 Mg at 3.08 Å and 4 Sr at 3.58 Å [distorted cuboctahedron]", "Zn2": "5 Ga (1 at 2.52 and 4 at 2.61 Å) and 4 Sr at 3.32 Å", "Ga1 and Ga2": "4 Zn at 2.61 Å, 4 Ga at 3.08 Å and 4 Sr at 3.46 Å [distorted cuboctahedron]", "Ga3": "3 Zn (1 at 2.52 and 2 at 2.68 Å), 2 Mg at 2.68 Å and 4 Sr at 3.34 Å"}, "lowest_mixture_of_other_formulas": [{"formula": "SrGa2", "space_group": "P6/mmm", "share_of_atoms": 0.45, "formation_energy_eV_per_atom": -0.602, "structure_is_from": "the Materials Project"}, {"formula": "MgZn2", "space_group": "P6_3/mmc", "share_of_atoms": 0.3, "formation_energy_eV_per_atom": -0.165, "structure_is_from": "the Materials Project"}, {"formula": "SrZn2Ga2", "space_group": "I4/mmm", "share_of_atoms": 0.25, "formation_energy_eV_per_atom": -0.419, "structure_is_by_analogy": true}], "energy_above_that_mixture_meV_per_atom": 39}, "notes_on_the_results": {"notes": ["The formation energy is relative to fcc Sr (ferromagnetic in r²SCAN, unlike the real metal; the moments lower that metal by about 8 meV per Sr atom), hcp Mg, hcp Zn and α-Ga.", "No lower state came from starting with parallel spins."]}, "run_times": {"relaxation_and_ground_state": ["The learned potential PET-MAD, first guess at the structure, which DFT may not use (10 atoms): 12 s on 4 vCPUs (AMD EPYC).", "r²SCAN single point, 5 runs (10 atoms): from 10 s (144 k-points, spin-polarised, light settings) to 25 s (384 k-points) on 4 vCPUs (AMD EPYC), summing to 84 s.", "r²SCAN relaxation, 2 runs (10 atoms, 5 steps): 11 s (196 k-points) and 15 s (384 k-points) on 16 vCPUs (AMD EPYC).", "r²SCAN single point with band energies (10 atoms, 256 k-points, bands at 121 k-points): 16 s on 16 vCPUs (AMD EPYC).", "Together these used 18 vCPU-minutes."]}}